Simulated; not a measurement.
{"formula": "Ta6Mo5Cr", "space_group": "Immm", "property": "electric field gradients and quadrupole couplings", "method": {"name": "r²SCAN", "program": "dft", "known_error": "In our tests on 74 crystals, none a known magnet or with a U, 83 quadrupole couplings lay typically 10% from the measured ones, but small ones can be far off, and in four salts with nearly degenerate d orbitals Fe's Mössbauer splittings were mostly 1.6 to 3 times too large."}, "notes": ["The gradients are for atoms at rest. Vzz is the tensor's principal value of largest size. A coupling is the size of eQVzz/h, for the isotope's tabulated quadrupole moment Q (Stone, IAEA, INDC(NDS)-0833, 2021). A site's number counts its element's sites in the structure's order.", "Spin–orbit coupling is left out, which can move the gradients at and beside Ta. In our tests it moved some heavy elements' by next to nothing, and Bi's in Bi₂Se₃ by over half.", "The remaining notes are on the crystal's structure and ground state.", "r²SCAN puts the magnetic metals Cr, Fe and Co too low in energy beside many of their compounds, so one that has been made can seem unstable, most of all where that element is among its competing phases.", "r²SCAN can give a metal moments that are too large, or that the real one lacks, and can choose the wrong order."], "caution": "Some of these results are doubtful; see the notes after them.", "values": {"sites": {"Ta1": {"Vzz_1e21_V_per_m2": 4.99, "asymmetry": 0.41, "isotope": "181Ta", "quadrupole_coupling_size_MHz": 383, "highest_NQR_line_MHz": 80.6}, "Ta2": {"Vzz_1e21_V_per_m2": 3.85, "asymmetry": 0.28, "isotope": "181Ta", "quadrupole_coupling_size_MHz": 295, "highest_NQR_line_MHz": 62.7}, "Mo1": {"Vzz_1e21_V_per_m2": 3.04, "asymmetry": 0.28, "isotope": "95Mo", "quadrupole_coupling_size_MHz": 1.62, "highest_NQR_line_MHz": 0.478}, "Mo2": {"Vzz_1e21_V_per_m2": 0.37, "asymmetry": 0.91, "isotope": "95Mo", "quadrupole_coupling_size_MHz": 0.195, "highest_NQR_line_MHz": 0.052}, "Mo3": {"Vzz_1e21_V_per_m2": -1.04, "asymmetry": 0.52, "isotope": "95Mo", "quadrupole_coupling_size_MHz": 0.555, "highest_NQR_line_MHz": 0.159}, "Cr": {"Vzz_1e21_V_per_m2": 0.53, "asymmetry": 0.31, "Vzz_axis": "at 55° to its shortest bond (to Ta)", "isotope": "53Cr", "quadrupole_coupling_size_MHz": 1.91, "highest_NQR_line_MHz": 0.971}}}, "structure": {"cell": {"a": 4.532, "b": 6.413, "c": 13.638}, "sites": [["Ta", "4g", 0, 0.2471, 0], ["Ta", "8l", 0, 0.2513, 0.3325], ["Mo", "2b", 0, 0.5, 0.5], ["Mo", "4i", 0, 0, 0.1674], ["Mo", "4j", 0.5, 0, 0.3374], ["Cr", "2c", 0.5, 0.5, 0]], "relaxed_in": "r²SCAN", "starting_structure": "a calculated one from the Alexandria database"}, "ground_state": {"method": "r²SCAN", "program": "dft", "energy_above_hull_meV_per_atom": 24, "magnetic_order": "antiferromagnetic"}, "notes_on_the_results": {"notes": ["At Cr, a coarser mesh of k-points changes the gradient by 6%.", "By Löwdin's projections, Cr's d orbitals hold 5.01 electrons, and dxy + dx²−y² − (dxz + dyz)/2 − dz² is +0.01, with z along the axis of Vzz. These counts move charge from anions to cations, so they compare only between sites with like neighbours, and to about 0.03 electron. A positive imbalance makes Vzz more positive, but uneven p orbitals, which aren't counted, often outweigh it.", "At Ta1, Ta2, Mo1, Mo2 and Mo3, a coarser mesh of k-points may change the gradient by up to a quarter, or by 0.04 × 10²¹ V/m² where it is small.", "The gradients are those of the magnetic state, whose order, uneven filling of the orbitals or slight distortion can give a site a gradient or an asymmetry that the structure's symmetry forbids. Where it makes a site's atoms differ, the largest is given. Vzz runs from +3.34 to +3.85 at Ta2. An NQR line leaves out the hyperfine field of that order, which would split it.", "Where the asymmetry is near 1, Vzz's sign and axis say little."]}, "run_times": {"this_property": ["r²SCAN single point with electric field gradients, 2 runs (24 atoms, spin-polarised): 94 s (288 k-points) and 3.0 min (525 k-points) on 16 vCPUs (AMD EPYC).", "r²SCAN single point (24 atoms, 288 k-points, spin-polarised): 73 s on 16 vCPUs (AMD EPYC).", "Together these used 93 vCPU-minutes."]}}